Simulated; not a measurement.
{"formula": "Mn2CrO5", "space_group": "P2/c", "property": "dielectric response", "method": {"name": "r²SCAN+U (U = 1.7 eV on Mn and 1 eV on Cr) finite displacements for the vibrations and the Born charges, by forces and Berry phases, and HSE06 perturbation theory for the electronic permittivity, at 0 K, in its magnetic order", "program": "dft", "known_error": "In our tests of this method on magnetic insulators in which HSE06 gave a value, most of them with a U, the electronic permittivity was typically 5% from the measured one (12 crystals, whose mean errors reached 10%), and the static one typically 7% (15, many measured at room temperature, whose mean errors reached 21%)."}, "notes": ["Perturbation theory here doesn't take r²SCAN with spin, so the electronic permittivity is HSE06's, on the same structure.", "The indices and the reflectance, at normal incidence, hold well below the gap and above the vibrations, and the polarisability is by Clausius and Mossotti's relation. A single permittivity is a mean over directions, and the single index and the reflectance follow from the mean electronic permittivity. The principal indices are listed lowest first, and the birefringence is their spread.", "Tensors have x along a and y in the plane of a and b, and a Born tensor is that of the atom at its site's listed position, with a row for each direction of the field. An element's sites are numbered in the structure's order.", "The listed frequencies are harmonic, at Γ and transverse, with each degenerate set given once. Stability away from Γ wasn't calculated.", "The remaining notes are on the crystal's structure and ground state.", "In our tests on oxides, the gap in r²SCAN with a U missed measured ones by 0.5 eV on average, and was about as often too wide as too narrow.", "r²SCAN+U can choose the wrong magnetic order, or give one to a crystal that really has none."], "caution": "Some of these results are doubtful; see the notes after them.", "values": {"static_permittivity": 14.4, "electronic_permittivity": 6.87, "ionic_permittivity": 7.56, "refractive_index": 2.62, "principal_refractive_indices": [2.519, 2.633, 2.708], "birefringence": 0.19, "reflectance_below_the_gap": 0.2, "electronic_polarisability_Å3_per_formula_unit": 12.6, "static_permittivity_tensor": [[13.5, 0, 1.2], [0, 14.1, 0], [1.2, 0, 15.7]], "electronic_permittivity_tensor": [[6.49, 0, 0.26], [0, 7.34, 0], [0.26, 0, 6.79]], "born_charges_e": [{"site": "Mn1", "mean": 3.66, "tensor": [[3.87, 0.27, 0.2], [-0.32, 3.61, -0.47], [0.33, -0.57, 3.51]]}, {"site": "Mn2", "mean": 3.88, "tensor": [[3.62, 0.45, 0.71], [-0.23, 3.7, 0.59], [1.04, 0.23, 4.31]]}, {"site": "Cr", "mean": 2.89, "tensor": [[2.46, 0.26, -0.6], [-1.13, 3.75, 0.09], [-0.2, -0.61, 2.46]]}, {"site": "O1", "mean": -2.1, "tensor": [[-2.46, 0, -0.22], [0, -2.71, 0], [-0.51, 0, -1.11]]}, {"site": "O2", "mean": -2.55, "tensor": [[-2.56, 0, -0.47], [0, -3.53, 0], [-1.08, 0, -1.56]]}, {"site": "O3", "mean": -2.28, "tensor": [[-3.15, 0.16, -0.19], [-0.08, -2.35, 0.48], [-0.32, 0.69, -1.34]]}, {"site": "O4", "mean": -1.75, "tensor": [[-1.03, -0.56, 0.32], [-0.37, -1.96, 0.05], [-0.08, -0.21, -2.24]]}, {"site": "O5", "mean": -2.05, "tensor": [[-0.95, -0.45, 0.23], [-0.21, -1.97, -1.16], [-0.1, -0.92, -3.23]]}, {"site": "O6", "mean": -2.03, "tensor": [[-2.3, 0.78, -0.33], [0.37, -1.65, -0.32], [0.11, 0.1, -2.13]]}], "infrared_active_frequencies_cm-1": [183, 184, 205, 206, 228, 231, 232, 242, 261, 269, 277, 289, 290, 308, 314, 323, 326, 337, 378, 392, 401, 407, 416, 432, 451, 455, 469, 490, 492, 518, 524, 526, 534, 539, 545, 556, 564, 585, 600, 616, 622, 631, 633, 645, 672], "permittivity_that_each_adds": [0.17, 0.01, 0.08, 0.0, 0.33, 0.01, 0.39, 0.55, 0.0, 0.08, 0.29, 0.39, 0.0, 0.18, 0.12, 0.02, 0.01, 0.1, 0.14, 0.03, 0.0, 0.03, 0.0, 0.47, 0.48, 0.12, 0.04, 0.1, 1.03, 0.65, 0.32, 0.03, 0.12, 0.1, 0.3, 0.1, 0.05, 0.17, 0.0, 0.25, 0.05, 0.05, 0.18, 0.02, 0.01], "other_optical_frequencies_cm-1": [94, 132, 148, 152, 167, 200, 210, 219, 230, 236, 259, 264, 276, 285, 299, 305, 306, 330, 345, 347, 364, 364, 390, 395, 417, 439, 452, 462, 465, 470, 494, 504, 507, 522, 524, 537, 543, 550, 553, 578, 586, 587, 600, 601, 636, 638, 639, 653], "highest_polar_longitudinal_frequency_cm-1": 718}, "structure": {"cell": {"a": 6.985, "b": 4.961, "c": 9.827, "beta": 110.12}, "sites": [["Mn", "4g", 0.1504, 0.2308, 0.3867], ["Mn", "4g", 0.3388, 0.2359, 0.1282], ["Cr", "4g", 0.2528, 0.2719, 0.7538], ["O", "2e", 0, 0.524, 0.25], ["O", "2f", 0.5, 0.9273, 0.25], ["O", "4g", 0.1159, 0.0597, 0.1576], ["O", "4g", 0.2214, 0.4372, 0.5688], ["O", "4g", 0.2883, 0.096, 0.9441], ["O", "4g", 0.3861, 0.3794, 0.328]], "relaxed_in": "r²SCAN+U (U = 1.7 eV on Mn and 1 eV on Cr)", "starting_structure": "a calculated one from the Open Quantum Materials Database"}, "ground_state": {"method": "r²SCAN+U", "program": "dft", "energy_above_hull_meV_per_atom": 42, "magnetic_order": "ferromagnetic"}, "notes_on_the_results": {"notes": ["Of the 7.56 that the ions add to the mean permittivity, 1.03 comes from the vibration at 492 cm⁻¹ (kinetic energy 82% O and 12% Cr) and 0.65 from that at 518 cm⁻¹ (81% O and 10% Mn). The lowest vibration that adds 0.1 or more is at 183 cm⁻¹ (47% O and 45% Mn), and adds 0.17. The polar vibrations' mean frequency, weighted by what each adds and taken over inverse squares, is 345 cm⁻¹.", "The lowest optical vibration's kinetic energy is 50% Mn, 26% Cr and 24% O, and the highest one's 83% O and 17% Mn.", "Where the gap without exact exchange is narrow or closed, as it is here, HSE06's electronic permittivity can be far off.", "The structure's symmetry forbids piezoelectricity.", "A comparison in PBEsol, with a U of 2.8 eV on Cr and 3.9 eV on Mn, on the crystal relaxed again, gave no result. In PBEsol+U the least direct gap is only 0.29 eV, under our limit of 0.3 eV, below which the response to a field may not be converged. That relaxation, and any run in PBEsol with phonons or Berry phases, count in this record's times, but not in its values.", "The remaining notes are on the crystal's structure and ground state.", "The crystal's relaxation began in space group C2/c with 16 atoms in the primitive cell, and didn't keep that symmetry.", "The gap depends on the magnetic order: on the k-points of the final runs in r²SCAN+U, an order with opposed spins at +10.2 meV per Mn or Cr atom has a gap about 0.5 eV wider than the given order's."]}, "run_times": {"this_property": ["r²SCAN+U finite-difference Γ-point phonons with their ground state (32 atoms, 120 k-points, spin-polarised): 71 min on 16 vCPUs (Intel Xeon).", "r²SCAN+U single point with Berry-phase polarisation, 49 runs (32 atoms, 192 k-points, spin-polarised): 69 s to 6.3 min each on 16 vCPUs, summing to 2.5 h.", "HSE06 single point (32 atoms, 36 k-points, spin-polarised): 8.3 min on 16 vCPUs (AMD EPYC).", "HSE06 DFPT permittivity and Born charges with their ground state (32 atoms, 36 k-points, further k-points of its own for the field's response, spin-polarised): 33 min on 32 vCPUs (Intel Xeon).", "PBEsol+U single point, 9 runs (spin-polarised): from 17 s (32 atoms, 120 k-points) to 2.2 min (64 atoms, 72 k-points) on 16 vCPUs, summing to 7.7 min.", "PBEsol+U search for the lowest filling of the orbitals (64 atoms, 6 k-points, spin-polarised, light settings): 4.6 min on 4 vCPUs (Intel Xeon).", "PBEsol+U relaxation (64 atoms, 36 k-points, spin-polarised, 8 steps): 89 s on 16 vCPUs (Intel Xeon).", "PBEsol+U single point with band energies, 2 runs (32 atoms, 120 k-points, spin-polarised): 23 s (bands at 34 k-points) and 42 s (bands at 132 k-points) on 16 vCPUs (AMD EPYC).", "Together these used 82 vCPU-hours."]}}